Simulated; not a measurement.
{"material": "amorphous B₀.₉Be₀.₁O₁.₄₅ on GaN", "family": "amorphous insulators on GaN and silicon carbide", "design": {"channel": "GaN", "host": "B", "guest": "Be", "share": 0.1, "nitrogen": 0}, "what": "one periodic stack of amorphous B₀.₉Be₀.₁O₁.₄₅ and GaN(0001), with two interfaces", "formula": "Be6Ga120B52H18N120O93", "method": "Quenched from the melt with the learned potential PET-MAD, and partly relaxed in r²SCAN with the channel's inner planes held. The barriers use this stack's line-up, HSE06 edges for the channel, and dielectric-dependent PBE0 edges for the vibrating glass. The channel is two mirrored halves, whose backs are capped with hydrogen and face each other across a gap.", "check_against_measurements": {"summary": "Barriers for holes were compared with 18 photoemission values from three groups, mostly of simple oxides on GaN. A change of insulator within one group's values was 0.63 eV off, against 1.03 eV for predicting no change, but among the metal oxides alone it was hardly better than predicting no change. Barriers for electrons failed the same check (1.6 eV off, no better than no change), and oxynitrides, the interface's own dipole and the other properties are unchecked.", "properties": {"barrier for holes": {"bar": "missed, with an error in a change of 0.63 eV, where 0.5 was allowed and predicting no change gives 1.03", "least_change_taken_as_resolved": "0.65 eV"}}, "failed": {"barrier for electrons": "an error in a change of 1.63 eV, against a bar of 0.50 and 1.60 for predicting no change"}}, "known_limit": "Against 12 measured cases on GaN and SiC, ten of this method's conduction edges were within about 0.8 eV, as often high as low. MgO's was about 3 eV too low, and that of an oxide of Al and Ti 1.5 eV too high. So a change in the barrier for electrons between insulators was no better than predicting none.", "caveats": ["By our own rule, a cell is partly crystallised if its cations' strongest Bragg peak is over half a perfect crystal's. Glassy ones have 0.15 to 0.4 of it, and some lie between.", "The hybrid's gaps of these glasses can miss those of real films by about 2 eV either way. Silica's is 9.9 eV against a measured 8.9 (Afanas'ev and Stesmans, 2000), and MgO's barriers on GaN are 2.3 eV for holes and 0.1 for electrons, against a measured 1.2 and 2.8 (Supardan and colleagues, 2019)."], "quench_ps": 13.8, "partly_crystallised": false, "strongest_bragg_peak_of_the_cations": 0.133, "barriers_ev": {"electrons": 3.393, "holes": 3.47}, "r2scan_gap_at_one_k_point_ev": 1.55, "largest_force_left_ev_angstrom": 0.115, "structure_from_learned_potential": {"lattice_angstrom": [[9.567, 5.524, 0.0], [-9.567, 5.524, 0.0], [0.0, 0.0, 50.0]], "sites_fractional": [["Ga", 0.9985, 0.4979, 0.5597], ["Ga", 0.1715, 0.8491, 0.5601], ["Ga", 0.9933, 0.0014, 0.5625], ["Ga", 0.1639, 0.3366, 0.562], ["Ga", 0.3387, 0.6698, 0.5628], ["Ga", 0.3269, 0.1668, 0.5635], ["Ga", 0.486, 0.4805, 0.5608], ["Ga", 0.6582, 0.826, 0.5626], ["Ga", 0.5017, 0.9986, 0.5594], ["Ga", 0.6577, 0.3192, 0.5604], ["Ga", 0.8373, 0.6587, 0.5624], ["Ga", 0.8303, 0.1607, 0.5594], ["N", 0.167, 0.6723, 0.5508], ["N", 0.3368, 0.0043, 0.5471], ["N", 0.1601, 0.1671, 0.5493], ["N", 0.3306, 0.5001, 0.5483], ["N", 0.4983, 0.8316, 0.5472], ["N", 0.4972, 0.3247, 0.5467], ["N", 0.6637, 0.6548, 0.5513], ["N", 0.8253, 0.99, 0.5478], ["N", 0.6685, 0.1626, 0.5465], ["N", 0.8277, 0.4903, 0.5484], ["N", 0.9974, 0.8348, 0.5498], ["N", 0.997, 0.3321, 0.5474], ["Ga", 0.168, 0.668, 0.51], ["Ga", 0.3344, 0.0016, 0.5089], ["Ga", 0.1663, 0.167, 0.5102], ["Ga", 0.3328, 0.5001, 0.5095], ["Ga", 0.5002, 0.8332, 0.5091], ["Ga", 0.4994, 0.3317, 0.5088], ["Ga", 0.6661, 0.6649, 0.5106], ["Ga", 0.832, 0.9981, 0.5094], ["Ga", 0.6671, 0.1664, 0.5085], ["Ga", 0.8318, 0.4981, 0.5094], ["Ga", 0.9995, 0.8341, 0.5098], ["Ga", 0.9998, 0.3327, 0.5089], ["N", 0.0, 0.5, 0.4964], ["N", 0.1667, 0.8333, 0.4964], ["N", 0.0, 0.0, 0.4964], ["N", 0.1667, 0.3333, 0.4964], ["N", 0.3333, 0.6667, 0.4964], ["N", 0.3333, 0.1667, 0.4964], ["N", 0.5, 0.5, 0.4964], ["N", 0.6667, 0.8333, 0.4964], ["N", 0.5, 0.0, 0.4964], ["N", 0.6667, 0.3333, 0.4964], ["N", 0.8333, 0.6667, 0.4964], ["N", 0.8333, 0.1667, 0.4964], ["Ga", 0.0, 0.5, 0.4573], ["Ga", 0.1667, 0.8333, 0.4573], ["Ga", 0.0, 0.0, 0.4573], ["Ga", 0.1667, 0.3333, 0.4573], ["Ga", 0.3333, 0.6667, 0.4573], ["Ga", 0.3333, 0.1667, 0.4573], ["Ga", 0.5, 0.5, 0.4573], ["Ga", 0.6667, 0.8333, 0.4573], ["Ga", 0.5, 0.0, 0.4573], ["Ga", 0.6667, 0.3333, 0.4573], ["Ga", 0.8333, 0.6667, 0.4573], ["Ga", 0.8333, 0.1667, 0.4573], ["N", 0.1667, 0.6667, 0.4445], ["N", 0.3333, 1.0, 0.4445], ["N", 0.1667, 0.1667, 0.4445], ["N", 0.3333, 0.5, 0.4445], ["N", 0.5, 0.8333, 0.4445], ["N", 0.5, 0.3333, 0.4445], ["N", 0.6667, 0.6667, 0.4445], ["N", 0.8333, 1.0, 0.4445], ["N", 0.6667, 0.1667, 0.4445], ["N", 0.8333, 0.5, 0.4445], ["N", 0.0, 0.8333, 0.4445], ["N", 1.0, 0.3333, 0.4445], ["Ga", 0.1667, 0.6667, 0.4053], ["Ga", 0.3333, 1.0, 0.4053], ["Ga", 0.1667, 0.1667, 0.4053], ["Ga", 0.3333, 0.5, 0.4053], ["Ga", 0.5, 0.8333, 0.4053], ["Ga", 0.5, 0.3333, 0.4053], ["Ga", 0.6667, 0.6667, 0.4053], ["Ga", 0.8333, 1.0, 0.4053], ["Ga", 0.6667, 0.1667, 0.4053], ["Ga", 0.8333, 0.5, 0.4053], ["Ga", 0.0, 0.8333, 0.4053], ["Ga", 1.0, 0.3333, 0.4053], ["N", 0.0, 0.5, 0.3925], ["N", 0.1667, 0.8333, 0.3925], ["N", 0.0, 0.0, 0.3925], ["N", 0.1667, 0.3333, 0.3925], ["N", 0.3333, 0.6667, 0.3925], ["N", 0.3333, 0.1667, 0.3925], ["N", 0.5, 0.5, 0.3925], ["N", 0.6667, 0.8333, 0.3925], ["N", 0.5, 0.0, 0.3925], ["N", 0.6667, 0.3333, 0.3925], ["N", 0.8333, 0.6667, 0.3925], ["N", 0.8333, 0.1667, 0.3925], ["Ga", 0.0, 0.5, 0.3534], ["Ga", 0.1667, 0.8333, 0.3534], ["Ga", 0.0, 0.0, 0.3534], ["Ga", 0.1667, 0.3333, 0.3534], ["Ga", 0.3333, 0.6667, 0.3534], ["Ga", 0.3333, 0.1667, 0.3534], ["Ga", 0.5, 0.5, 0.3534], ["Ga", 0.6667, 0.8333, 0.3534], ["Ga", 0.5, 0.0, 0.3534], ["Ga", 0.6667, 0.3333, 0.3534], ["Ga", 0.8333, 0.6667, 0.3534], ["Ga", 0.8333, 0.1667, 0.3534], ["N", 0.1667, 0.6667, 0.3406], ["N", 0.3333, 1.0, 0.3406], ["N", 0.1667, 0.1667, 0.3406], ["N", 0.3333, 0.5, 0.3406], ["N", 0.5, 0.8333, 0.3406], ["N", 0.5, 0.3333, 0.3406], ["N", 0.6667, 0.6667, 0.3406], ["N", 0.8333, 1.0, 0.3406], ["N", 0.6667, 0.1667, 0.3406], ["N", 0.8333, 0.5, 0.3406], ["N", 0.0, 0.8333, 0.3406], ["N", 1.0, 0.3333, 0.3406], ["H", 0.3333, 1.0, 0.3202], ["H", 0.1667, 0.1667, 0.3202], ["H", 0.3333, 0.5, 0.3202], ["H", 0.5, 0.8333, 0.3202], ["H", 0.6667, 0.6667, 0.3202], ["H", 0.6667, 0.1667, 0.3202], ["H", 0.8333, 0.5, 0.3202], ["H", 0.0, 0.8333, 0.3202], ["H", 1.0, 0.3333, 0.3202], ["Ga", 0.0059, 0.4892, 0.9975], ["Ga", 0.1611, 0.8274, 0.9975], ["Ga", 0.0011, 0.0056, 0.9994], ["Ga", 0.1711, 0.3477, 0.0007], ["Ga", 0.331, 0.663, 0.0009], ["Ga", 0.3394, 0.1706, 0.9997], ["Ga", 0.5003, 0.4986, 0.0013], ["Ga", 0.6647, 0.8328, 0.0074], ["Ga", 0.4979, 0.9961, 0.9993], ["Ga", 0.6754, 0.3411, 0.9998], ["Ga", 0.8367, 0.6661, 0.0003], ["Ga", 0.8374, 0.1709, 0.0003], ["N", 0.1643, 0.6646, 0.0122], ["N", 0.3294, 0.9961, 0.0111], ["N", 0.1713, 0.1742, 0.0111], ["N", 0.3414, 0.5051, 0.0146], ["N", 0.4981, 0.832, 0.0145], ["N", 0.5062, 0.3347, 0.0145], ["N", 0.668, 0.667, 0.0131], ["N", 0.8316, 0.0012, 0.0132], ["N", 0.666, 0.1669, 0.0108], ["N", 0.841, 0.5031, 0.0131], ["N", 0.0002, 0.838, 0.0119], ["N", 0.9982, 0.3269, 0.0152], ["Ga", 0.165, 0.6657, 0.0511], ["Ga", 0.332, 0.9989, 0.0509], ["Ga", 0.1681, 0.1688, 0.051], ["Ga", 0.3343, 0.5007, 0.0526], ["Ga", 0.4979, 0.8329, 0.0531], ["Ga", 0.501, 0.3332, 0.0523], ["Ga", 0.6667, 0.6645, 0.0527], ["Ga", 0.8352, 0.0023, 0.0526], ["Ga", 0.6667, 0.1673, 0.051], ["Ga", 0.8348, 0.4998, 0.0515], ["Ga", 0.0006, 0.8339, 0.0512], ["Ga", 0.0, 0.3336, 0.0527], ["N", 0.0, 0.5, 0.0647], ["N", 0.1667, 0.8333, 0.0647], ["N", 0.0, 0.0, 0.0647], ["N", 0.1667, 0.3333, 0.0647], ["N", 0.3333, 0.6667, 0.0647], ["N", 0.3333, 0.1667, 0.0647], ["N", 0.5, 0.5, 0.0647], ["N", 0.6667, 0.8333, 0.0647], ["N", 0.5, 0.0, 0.0647], ["N", 0.6667, 0.3333, 0.0647], ["N", 0.8333, 0.6667, 0.0647], ["N", 0.8333, 0.1667, 0.0647], ["Ga", 0.0, 0.5, 0.1039], ["Ga", 0.1667, 0.8333, 0.1039], ["Ga", 0.0, 0.0, 0.1039], ["Ga", 0.1667, 0.3333, 0.1039], ["Ga", 0.3333, 0.6667, 0.1039], ["Ga", 0.3333, 0.1667, 0.1039], ["Ga", 0.5, 0.5, 0.1039], ["Ga", 0.6667, 0.8333, 0.1039], ["Ga", 0.5, 0.0, 0.1039], ["Ga", 0.6667, 0.3333, 0.1039], ["Ga", 0.8333, 0.6667, 0.1039], ["Ga", 0.8333, 0.1667, 0.1039], ["N", 0.1667, 0.6667, 0.1167], ["N", 0.3333, 1.0, 0.1167], ["N", 0.1667, 0.1667, 0.1167], ["N", 0.3333, 0.5, 0.1167], ["N", 0.5, 0.8333, 0.1167], ["N", 0.5, 0.3333, 0.1167], ["N", 0.6667, 0.6667, 0.1167], ["N", 0.8333, 1.0, 0.1167], ["N", 0.6667, 0.1667, 0.1167], ["N", 0.8333, 0.5, 0.1167], ["N", 0.0, 0.8333, 0.1167], ["N", 1.0, 0.3333, 0.1167], ["Ga", 0.1667, 0.6667, 0.1558], ["Ga", 0.3333, 1.0, 0.1558], ["Ga", 0.1667, 0.1667, 0.1558], ["Ga", 0.3333, 0.5, 0.1558], ["Ga", 0.5, 0.8333, 0.1558], ["Ga", 0.5, 0.3333, 0.1558], ["Ga", 0.6667, 0.6667, 0.1558], ["Ga", 0.8333, 1.0, 0.1558], ["Ga", 0.6667, 0.1667, 0.1558], ["Ga", 0.8333, 0.5, 0.1558], ["Ga", 0.0, 0.8333, 0.1558], ["Ga", 1.0, 0.3333, 0.1558], ["N", 0.0, 0.5, 0.1686], ["N", 0.1667, 0.8333, 0.1686], ["N", 0.0, 0.0, 0.1686], ["N", 0.1667, 0.3333, 0.1686], ["N", 0.3333, 0.6667, 0.1686], ["N", 0.3333, 0.1667, 0.1686], ["N", 0.5, 0.5, 0.1686], ["N", 0.6667, 0.8333, 0.1686], ["N", 0.5, 0.0, 0.1686], ["N", 0.6667, 0.3333, 0.1686], ["N", 0.8333, 0.6667, 0.1686], ["N", 0.8333, 0.1667, 0.1686], ["Ga", 0.0, 0.5, 0.2078], ["Ga", 0.1667, 0.8333, 0.2078], ["Ga", 0.0, 0.0, 0.2078], ["Ga", 0.1667, 0.3333, 0.2078], ["Ga", 0.3333, 0.6667, 0.2078], ["Ga", 0.3333, 0.1667, 0.2078], ["Ga", 0.5, 0.5, 0.2078], ["Ga", 0.6667, 0.8333, 0.2078], ["Ga", 0.5, 0.0, 0.2078], ["Ga", 0.6667, 0.3333, 0.2078], ["Ga", 0.8333, 0.6667, 0.2078], ["Ga", 0.8333, 0.1667, 0.2078], ["N", 0.1667, 0.6667, 0.2206], ["N", 0.3333, 1.0, 0.2206], ["N", 0.1667, 0.1667, 0.2206], ["N", 0.3333, 0.5, 0.2206], ["N", 0.5, 0.8333, 0.2206], ["N", 0.5, 0.3333, 0.2206], ["N", 0.6667, 0.6667, 0.2206], ["N", 0.8333, 1.0, 0.2206], ["N", 0.6667, 0.1667, 0.2206], ["N", 0.8333, 0.5, 0.2206], ["N", 0.0, 0.8333, 0.2206], ["N", 1.0, 0.3333, 0.2206], ["H", 0.3333, 1.0, 0.241], ["H", 0.1667, 0.1667, 0.241], ["H", 0.3333, 0.5, 0.241], ["H", 0.5, 0.8333, 0.241], ["H", 0.6667, 0.6667, 0.241], ["H", 0.6667, 0.1667, 0.241], ["H", 0.8333, 0.5, 0.241], ["H", 0.0, 0.8333, 0.241], ["H", 1.0, 0.3333, 0.241], ["O", 0.0026, 0.7069, 0.9195], ["O", 0.4883, 0.4, 0.7187], ["B", 0.9497, 0.1366, 0.8609], ["O", 0.8447, 0.603, 0.8832], ["B", 0.7013, 0.9096, 0.8193], ["O", 0.1832, 0.1941, 0.7108], ["O", 0.5086, 0.0171, 0.5953], ["B", 0.9042, 0.0913, 0.6078], ["O", 0.0743, 0.9014, 0.7236], ["O", 0.5318, 0.1328, 0.6349], ["O", 0.1602, 0.4605, 0.9742], ["O", 0.6813, 0.5351, 0.749], ["B", 0.7438, 0.7161, 0.6641], ["O", 0.6377, 0.5956, 0.6551], ["O", 0.11, 0.4552, 0.841], ["O", 0.9641, 0.3456, 0.9261], ["Be", 0.7916, 0.0455, 0.9029], ["O", 0.4234, 0.4479, 0.6771], ["B", 0.8765, 0.6181, 0.6894], ["O", 0.4222, 0.971, 0.8953], ["B", 0.6017, 0.4707, 0.8391], ["B", 0.0396, 0.397, 0.8641], ["O", 0.861, 0.7896, 0.7497], ["O", 0.0131, 0.3606, 0.6369], ["O", 0.0186, 0.0326, 0.7522], ["O", 0.8953, 0.0582, 0.9232], ["B", 0.4626, 0.1174, 0.6894], ["B", 0.0712, 0.4605, 0.9128], ["O", 0.373, 0.9232, 0.8122], ["B", 0.1243, 0.1013, 0.8309], ["O", 0.5014, 0.1696, 0.8134], ["B", 0.4968, 0.9099, 0.6918], ["O", 0.4463, 0.4409, 0.6298], ["O", 0.3675, 0.703, 0.964], ["O", 0.6525, 0.0302, 0.9036], ["O", 0.3011, 0.1423, 0.7402], ["O", 0.3022, 0.7223, 0.783], ["B", 0.3896, 0.4942, 0.8218], ["Be", 0.1569, 0.1635, 0.743], ["B", 0.9372, 0.5655, 0.6111], ["B", 0.9898, 0.2433, 0.6502], ["O", 0.0566, 0.4761, 0.8857], ["O", 0.1686, 0.9547, 0.637], ["O", 0.9811, 0.6694, 0.7083], ["B", 0.7848, 0.6607, 0.8687], ["O", 0.4993, 0.7572, 0.6381], ["B", 0.5552, 0.1419, 0.6072], ["O", 0.3543, 0.6503, 0.7427], ["O", 0.6885, 0.8367, 0.8418], ["B", 0.7433, 0.5154, 0.9512], ["O", 0.1988, 0.0375, 0.8363], ["O", 0.9956, 0.4858, 0.5992], ["O", 0.8418, 0.1538, 0.596], ["B", 0.9206, 0.3157, 0.9516], ["B", 0.9235, 0.0801, 0.9487], ["O", 0.6385, 0.3818, 0.9627], ["B", 0.8401, 0.1043, 0.7908], ["Be", 0.2418, 0.564, 0.9516], ["O", 0.6015, 0.8532, 0.7999], ["Be", 0.0948, 0.1604, 0.6847], ["B", 0.5249, 0.4115, 0.7464], ["B", 0.4981, 0.7494, 0.6111], ["O", 0.751, 0.3276, 0.6444], ["O", 0.03, 0.2422, 0.6751], ["O", 0.0462, 0.017, 0.6688], ["B", 0.491, 0.3434, 0.9623], ["Be", 0.6152, 0.8534, 0.6555], ["O", 0.0581, 0.1267, 0.8512], ["O", 0.5832, 0.2193, 0.6787], ["O", 0.3529, 0.1445, 0.6921], ["O", 0.1253, 0.1441, 0.8053], ["O", 0.3045, 0.4463, 0.7994], ["B", 0.7717, 0.6604, 0.7479], ["O", 0.4149, 0.1489, 0.8584], ["B", 0.2895, 0.9387, 0.9005], ["B", 0.4124, 0.1658, 0.7574], ["O", 0.7967, 0.6339, 0.965], ["B", 0.4984, 0.4959, 0.654], ["B", 0.4244, 0.6837, 0.7182], ["B", 0.6217, 0.2255, 0.6526], ["B", 0.323, 0.3977, 0.7756], ["B", 0.3864, 0.7503, 0.7614], ["O", 0.1287, 0.8591, 0.68], ["O", 0.1304, 0.3663, 0.5971], ["O", 0.969, 0.2124, 0.7846], ["B", 0.5178, 0.9471, 0.9082], ["O", 0.9163, 0.109, 0.6371], ["O", 0.8914, 0.182, 0.9626], ["O", 0.4868, 0.4552, 0.8253], ["O", 0.7704, 0.5087, 0.9251], ["O", 0.3987, 0.206, 0.9647], ["O", 0.5115, 0.8766, 0.7587], ["O", 0.2315, 0.0276, 0.592], ["B", 0.8319, 0.4565, 0.6543], ["O", 0.8075, 0.7917, 0.8766], ["O", 0.4672, 0.8291, 0.9246], ["O", 0.9632, 0.0183, 0.5987], ["O", 0.1882, 0.5555, 0.9243], ["O", 0.8865, 0.3906, 0.9685], ["O", 0.382, 0.0559, 0.7739], ["O", 0.499, 0.6184, 0.7119], ["B", 0.2255, 0.0602, 0.6181], ["B", 0.2924, 0.1673, 0.7128], ["O", 0.3706, 0.3362, 0.5882], ["B", 0.0626, 0.811, 0.7039], ["O", 0.2327, 0.8917, 0.9252], ["O", 0.9084, 0.6459, 0.5957], ["O", 0.3705, 0.6799, 0.5982], ["B", 0.9887, 0.9119, 0.7417], ["O", 0.2827, 0.1958, 0.6276], ["O", 0.5282, 0.291, 0.7569], ["B", 0.3643, 0.3235, 0.6154], ["B", 0.4175, 0.0488, 0.7998], ["Be", 0.9067, 0.9825, 0.6539], ["O", 0.2445, 0.6951, 0.8284], ["O", 0.8191, 0.0386, 0.8153], ["O", 0.4647, 0.4503, 0.9654], ["B", 0.0899, 0.211, 0.787], ["O", 0.1936, 0.2824, 0.7664], ["O", 0.7327, 0.0572, 0.773], ["O", 0.4162, 0.7781, 0.703], ["O", 0.6096, 0.9469, 0.6772], ["O", 0.703, 0.6001, 0.8469], ["O", 0.8203, 0.4867, 0.6804], ["O", 0.9782, 0.0194, 0.964], ["O", 0.4447, 0.4497, 0.7634], ["O", 0.9471, 0.2545, 0.8657], ["O", 0.3575, 0.5664, 0.8396], ["O", 0.6113, 0.2714, 0.5956], ["O", 0.765, 0.846, 0.6568], ["B", 0.2359, 0.5731, 0.8361], ["B", 0.7771, 0.8775, 0.863], ["O", 0.6269, 0.8068, 0.5981], ["O", 0.5098, 0.9567, 0.9646], ["O", 0.8355, 0.0165, 0.8721], ["B", 0.1197, 0.9472, 0.662], ["B", 0.8766, 0.6115, 0.91], ["B", 0.4708, 0.4898, 0.7028], ["B", 0.449, 0.834, 0.951], ["B", 0.1115, 0.7892, 0.9364], ["B", 0.6145, 0.9297, 0.7769], ["O", 0.9241, 0.5633, 0.6382], ["O", 0.2183, 0.9635, 0.8803], ["O", 0.1054, 0.7675, 0.9633], ["O", 0.8381, 0.715, 0.682], ["B", 0.3092, 0.7826, 0.8073], ["O", 0.6112, 0.3551, 0.8439], ["B", 0.2776, 0.0464, 0.8587], ["B", 0.0479, 0.3985, 0.6109], ["B", 0.5063, 0.2208, 0.8384], ["O", 0.4414, 0.9945, 0.6987]]}, "structure_after_r2scan": {"lattice_angstrom": [[9.567, 5.524, 0.0], [-9.567, 5.524, 0.0], [0.0, 0.0, 50.0]], "sites_fractional": [["Ga", 0.9999, 0.4971, 0.5593], ["Ga", 0.1712, 0.84, 0.5571], ["Ga", 0.9984, 0.005, 0.5626], ["Ga", 0.1684, 0.3408, 0.5615], ["Ga", 0.3434, 0.671, 0.5626], ["Ga", 0.3325, 0.1713, 0.5637], ["Ga", 0.4932, 0.4883, 0.5612], ["Ga", 0.6628, 0.8289, 0.5619], ["Ga", 0.5038, 0.0007, 0.56], ["Ga", 0.6608, 0.3218, 0.5605], ["Ga", 0.8405, 0.661, 0.5621], ["Ga", 0.833, 0.1623, 0.5599], ["N", 0.1696, 0.6685, 0.5499], ["N", 0.3365, 0.0038, 0.5477], ["N", 0.1657, 0.1708, 0.5495], ["N", 0.3352, 0.503, 0.5479], ["N", 0.5014, 0.8346, 0.5472], ["N", 0.4992, 0.3272, 0.5472], ["N", 0.6686, 0.6586, 0.5508], ["N", 0.83, 0.9933, 0.5479], ["N", 0.671, 0.1643, 0.5467], ["N", 0.8306, 0.4922, 0.5483], ["N", 0.0008, 0.837, 0.5496], ["N", 0.9991, 0.3325, 0.5473], ["Ga", 0.1683, 0.6666, 0.5094], ["Ga", 0.3354, 0.0023, 0.509], ["Ga", 0.1671, 0.1676, 0.5102], ["Ga", 0.3335, 0.5004, 0.5094], ["Ga", 0.5004, 0.8338, 0.5092], ["Ga", 0.4995, 0.332, 0.5091], ["Ga", 0.6664, 0.6652, 0.5104], ["Ga", 0.8324, 0.9988, 0.5094], ["Ga", 0.6676, 0.1666, 0.5087], ["Ga", 0.8319, 0.4981, 0.5093], ["Ga", 0.999, 0.8345, 0.5094], ["Ga", 0.9998, 0.3325, 0.5089], ["N", 0.0, 0.5, 0.4964], ["N", 0.1667, 0.8333, 0.4964], ["N", 0.0, 0.0, 0.4964], ["N", 0.1667, 0.3333, 0.4964], ["N", 0.3333, 0.6667, 0.4964], ["N", 0.3333, 0.1667, 0.4964], ["N", 0.5, 0.5, 0.4964], ["N", 0.6667, 0.8333, 0.4964], ["N", 0.5, 0.0, 0.4964], ["N", 0.6667, 0.3333, 0.4964], ["N", 0.8333, 0.6667, 0.4964], ["N", 0.8333, 0.1667, 0.4964], ["Ga", 0.0, 0.5, 0.4573], ["Ga", 0.1667, 0.8333, 0.4573], ["Ga", 0.0, 0.0, 0.4573], ["Ga", 0.1667, 0.3333, 0.4573], ["Ga", 0.3333, 0.6667, 0.4573], ["Ga", 0.3333, 0.1667, 0.4573], ["Ga", 0.5, 0.5, 0.4573], ["Ga", 0.6667, 0.8333, 0.4573], ["Ga", 0.5, 0.0, 0.4573], ["Ga", 0.6667, 0.3333, 0.4573], ["Ga", 0.8333, 0.6667, 0.4573], ["Ga", 0.8333, 0.1667, 0.4573], ["N", 0.1667, 0.6667, 0.4445], ["N", 0.3333, 1.0, 0.4445], ["N", 0.1667, 0.1667, 0.4445], ["N", 0.3333, 0.5, 0.4445], ["N", 0.5, 0.8333, 0.4445], ["N", 0.5, 0.3333, 0.4445], ["N", 0.6667, 0.6667, 0.4445], ["N", 0.8333, 1.0, 0.4445], ["N", 0.6667, 0.1667, 0.4445], ["N", 0.8333, 0.5, 0.4445], ["N", 0.0, 0.8333, 0.4445], ["N", 1.0, 0.3333, 0.4445], ["Ga", 0.1667, 0.6667, 0.4053], ["Ga", 0.3333, 1.0, 0.4053], ["Ga", 0.1667, 0.1667, 0.4053], ["Ga", 0.3333, 0.5, 0.4053], ["Ga", 0.5, 0.8333, 0.4053], ["Ga", 0.5, 0.3333, 0.4053], ["Ga", 0.6667, 0.6667, 0.4053], ["Ga", 0.8333, 1.0, 0.4053], ["Ga", 0.6667, 0.1667, 0.4053], ["Ga", 0.8333, 0.5, 0.4053], ["Ga", 0.0, 0.8333, 0.4053], ["Ga", 1.0, 0.3333, 0.4053], ["N", 0.0, 0.5, 0.3925], ["N", 0.1667, 0.8333, 0.3925], ["N", 0.0, 0.0, 0.3925], ["N", 0.1667, 0.3333, 0.3925], ["N", 0.3333, 0.6667, 0.3925], ["N", 0.3333, 0.1667, 0.3925], ["N", 0.5, 0.5, 0.3925], ["N", 0.6667, 0.8333, 0.3925], ["N", 0.5, 0.0, 0.3925], ["N", 0.6667, 0.3333, 0.3925], ["N", 0.8333, 0.6667, 0.3925], ["N", 0.8333, 0.1667, 0.3925], ["Ga", 0.0, 0.5, 0.3534], ["Ga", 0.1667, 0.8333, 0.3534], ["Ga", 0.0, 0.0, 0.3534], ["Ga", 0.1667, 0.3333, 0.3534], ["Ga", 0.3333, 0.6667, 0.3534], ["Ga", 0.3333, 0.1667, 0.3534], ["Ga", 0.5, 0.5, 0.3534], ["Ga", 0.6667, 0.8333, 0.3534], ["Ga", 0.5, 0.0, 0.3534], ["Ga", 0.6667, 0.3333, 0.3534], ["Ga", 0.8333, 0.6667, 0.3534], ["Ga", 0.8333, 0.1667, 0.3534], ["N", 0.1667, 0.6667, 0.3406], ["N", 0.3333, 1.0, 0.3406], ["N", 0.1667, 0.1667, 0.3406], ["N", 0.3333, 0.5, 0.3406], ["N", 0.5, 0.8333, 0.3406], ["N", 0.5, 0.3333, 0.3406], ["N", 0.6667, 0.6667, 0.3406], ["N", 0.8333, 1.0, 0.3406], ["N", 0.6667, 0.1667, 0.3406], ["N", 0.8333, 0.5, 0.3406], ["N", 0.0, 0.8333, 0.3406], ["N", 1.0, 0.3333, 0.3406], ["H", 0.3333, 1.0, 0.3202], ["H", 0.1667, 0.1667, 0.3202], ["H", 0.3333, 0.5, 0.3202], ["H", 0.5, 0.8333, 0.3202], ["H", 0.6667, 0.6667, 0.3202], ["H", 0.6667, 0.1667, 0.3202], ["H", 0.8333, 0.5, 0.3202], ["H", 0.0, 0.8333, 0.3202], ["H", 1.0, 0.3333, 0.3202], ["Ga", 0.9965, 0.4955, 0.0002], ["Ga", 0.161, 0.8284, 0.9977], ["Ga", 0.9998, 0.0036, 0.999], ["Ga", 0.1663, 0.3435, 0.9992], ["Ga", 0.3359, 0.6704, 0.0019], ["Ga", 0.3372, 0.1696, 0.9996], ["Ga", 0.4981, 0.4989, 0.0006], ["Ga", 0.6671, 0.8362, 0.0073], ["Ga", 0.4979, 0.9973, 0.9987], ["Ga", 0.6705, 0.3393, 0.0006], ["Ga", 0.8344, 0.667, 0.9999], ["Ga", 0.8429, 0.176, 0.9996], ["N", 0.1652, 0.6653, 0.0123], ["N", 0.3299, 0.9971, 0.0111], ["N", 0.1692, 0.1731, 0.0108], ["N", 0.3356, 0.5035, 0.0132], ["N", 0.5006, 0.8357, 0.0148], ["N", 0.503, 0.335, 0.0145], ["N", 0.6657, 0.6676, 0.0128], ["N", 0.8333, 0.0045, 0.0133], ["N", 0.6679, 0.1677, 0.0102], ["N", 0.8343, 0.5026, 0.0138], ["N", 0.999, 0.8366, 0.012], ["N", 0.002, 0.334, 0.0152], ["Ga", 0.1654, 0.6663, 0.0515], ["Ga", 0.3321, 0.9992, 0.0509], ["Ga", 0.1675, 0.1685, 0.0508], ["Ga", 0.3331, 0.4996, 0.052], ["Ga", 0.4986, 0.8336, 0.0533], ["Ga", 0.5003, 0.3332, 0.0524], ["Ga", 0.6665, 0.6646, 0.0525], ["Ga", 0.8355, 0.0028, 0.0526], ["Ga", 0.6671, 0.167, 0.0509], ["Ga", 0.8337, 0.5, 0.0522], ["Ga", 0.0003, 0.8339, 0.0512], ["Ga", 0.0008, 0.3338, 0.0527], ["N", 0.0, 0.5, 0.0647], ["N", 0.1667, 0.8333, 0.0647], ["N", 0.0, 0.0, 0.0647], ["N", 0.1667, 0.3333, 0.0647], ["N", 0.3333, 0.6667, 0.0647], ["N", 0.3333, 0.1667, 0.0647], ["N", 0.5, 0.5, 0.0647], ["N", 0.6667, 0.8333, 0.0647], ["N", 0.5, 0.0, 0.0647], ["N", 0.6667, 0.3333, 0.0647], ["N", 0.8333, 0.6667, 0.0647], ["N", 0.8333, 0.1667, 0.0647], ["Ga", 0.0, 0.5, 0.1039], ["Ga", 0.1667, 0.8333, 0.1039], ["Ga", 0.0, 0.0, 0.1039], ["Ga", 0.1667, 0.3333, 0.1039], ["Ga", 0.3333, 0.6667, 0.1039], ["Ga", 0.3333, 0.1667, 0.1039], ["Ga", 0.5, 0.5, 0.1039], ["Ga", 0.6667, 0.8333, 0.1039], ["Ga", 0.5, 0.0, 0.1039], ["Ga", 0.6667, 0.3333, 0.1039], ["Ga", 0.8333, 0.6667, 0.1039], ["Ga", 0.8333, 0.1667, 0.1039], ["N", 0.1667, 0.6667, 0.1167], ["N", 0.3333, 1.0, 0.1167], ["N", 0.1667, 0.1667, 0.1167], ["N", 0.3333, 0.5, 0.1167], ["N", 0.5, 0.8333, 0.1167], ["N", 0.5, 0.3333, 0.1167], ["N", 0.6667, 0.6667, 0.1167], ["N", 0.8333, 1.0, 0.1167], ["N", 0.6667, 0.1667, 0.1167], ["N", 0.8333, 0.5, 0.1167], ["N", 0.0, 0.8333, 0.1167], ["N", 1.0, 0.3333, 0.1167], ["Ga", 0.1667, 0.6667, 0.1558], ["Ga", 0.3333, 1.0, 0.1558], ["Ga", 0.1667, 0.1667, 0.1558], ["Ga", 0.3333, 0.5, 0.1558], ["Ga", 0.5, 0.8333, 0.1558], ["Ga", 0.5, 0.3333, 0.1558], ["Ga", 0.6667, 0.6667, 0.1558], ["Ga", 0.8333, 1.0, 0.1558], ["Ga", 0.6667, 0.1667, 0.1558], ["Ga", 0.8333, 0.5, 0.1558], ["Ga", 0.0, 0.8333, 0.1558], ["Ga", 1.0, 0.3333, 0.1558], ["N", 0.0, 0.5, 0.1686], ["N", 0.1667, 0.8333, 0.1686], ["N", 0.0, 0.0, 0.1686], ["N", 0.1667, 0.3333, 0.1686], ["N", 0.3333, 0.6667, 0.1686], ["N", 0.3333, 0.1667, 0.1686], ["N", 0.5, 0.5, 0.1686], ["N", 0.6667, 0.8333, 0.1686], ["N", 0.5, 0.0, 0.1686], ["N", 0.6667, 0.3333, 0.1686], ["N", 0.8333, 0.6667, 0.1686], ["N", 0.8333, 0.1667, 0.1686], ["Ga", 0.0, 0.5, 0.2078], ["Ga", 0.1667, 0.8333, 0.2078], ["Ga", 0.0, 0.0, 0.2078], ["Ga", 0.1667, 0.3333, 0.2078], ["Ga", 0.3333, 0.6667, 0.2078], ["Ga", 0.3333, 0.1667, 0.2078], ["Ga", 0.5, 0.5, 0.2078], ["Ga", 0.6667, 0.8333, 0.2078], ["Ga", 0.5, 0.0, 0.2078], ["Ga", 0.6667, 0.3333, 0.2078], ["Ga", 0.8333, 0.6667, 0.2078], ["Ga", 0.8333, 0.1667, 0.2078], ["N", 0.1667, 0.6667, 0.2206], ["N", 0.3333, 1.0, 0.2206], ["N", 0.1667, 0.1667, 0.2206], ["N", 0.3333, 0.5, 0.2206], ["N", 0.5, 0.8333, 0.2206], ["N", 0.5, 0.3333, 0.2206], ["N", 0.6667, 0.6667, 0.2206], ["N", 0.8333, 1.0, 0.2206], ["N", 0.6667, 0.1667, 0.2206], ["N", 0.8333, 0.5, 0.2206], ["N", 0.0, 0.8333, 0.2206], ["N", 1.0, 0.3333, 0.2206], ["H", 0.3333, 1.0, 0.241], ["H", 0.1667, 0.1667, 0.241], ["H", 0.3333, 0.5, 0.241], ["H", 0.5, 0.8333, 0.241], ["H", 0.6667, 0.6667, 0.241], ["H", 0.6667, 0.1667, 0.241], ["H", 0.8333, 0.5, 0.241], ["H", 0.0, 0.8333, 0.241], ["H", 1.0, 0.3333, 0.241], ["O", 0.0053, 0.7033, 0.9195], ["O", 0.4611, 0.3863, 0.7193], ["B", 0.97, 0.1726, 0.8609], ["O", 0.8365, 0.606, 0.8846], ["B", 0.722, 0.9358, 0.8205], ["O", 0.2116, 0.214, 0.7121], ["O", 0.5194, 0.0255, 0.5957], ["B", 0.9217, 0.1043, 0.6082], ["O", 0.1012, 0.905, 0.7252], ["O", 0.5447, 0.1428, 0.6354], ["O", 0.1494, 0.412, 0.9655], ["O", 0.6809, 0.5532, 0.74], ["B", 0.7566, 0.7395, 0.6655], ["O", 0.6285, 0.6266, 0.6673], ["O", 0.0849, 0.4804, 0.84], ["O", 0.9927, 0.3562, 0.9263], ["Be", 0.7955, 0.0398, 0.9018], ["O", 0.4037, 0.4521, 0.6779], ["B", 0.8937, 0.6337, 0.6867], ["O", 0.4155, 0.9313, 0.8923], ["B", 0.5774, 0.4856, 0.8448], ["B", 0.0321, 0.4188, 0.8642], ["O", 0.8788, 0.796, 0.7483], ["O", 0.0366, 0.3791, 0.6372], ["O", 0.0444, 0.0383, 0.7533], ["O", 0.8839, 0.0587, 0.9249], ["B", 0.4833, 0.124, 0.6909], ["B", 0.088, 0.473, 0.9128], ["O", 0.3662, 0.9528, 0.8165], ["B", 0.1282, 0.1206, 0.8329], ["O", 0.4728, 0.1992, 0.8194], ["B", 0.5356, 0.9338, 0.6902], ["O", 0.4833, 0.4848, 0.6324], ["O", 0.3665, 0.6887, 0.9648], ["O", 0.646, 0.9792, 0.8956], ["O", 0.3296, 0.1575, 0.7416], ["O", 0.3149, 0.7785, 0.7821], ["B", 0.3777, 0.5147, 0.822], ["Be", 0.1837, 0.1668, 0.7433], ["B", 0.9455, 0.5706, 0.6106], ["B", 0.0166, 0.2633, 0.6506], ["O", 0.0667, 0.4973, 0.8863], ["O", 0.2075, 0.0001, 0.6397], ["O", 0.9971, 0.6812, 0.7056], ["B", 0.784, 0.6725, 0.8707], ["O", 0.5131, 0.7738, 0.6377], ["B", 0.5663, 0.1505, 0.6077], ["O", 0.3508, 0.716, 0.7396], ["O", 0.709, 0.8638, 0.843], ["B", 0.7482, 0.5074, 0.9516], ["O", 0.1504, 0.0209, 0.8438], ["O", 0.0052, 0.4923, 0.5988], ["O", 0.8546, 0.1625, 0.5965], ["B", 0.9945, 0.3506, 0.9546], ["B", 0.9243, 0.0807, 0.95], ["O", 0.6419, 0.3745, 0.9631], ["B", 0.8706, 0.1219, 0.7911], ["Be", 0.2518, 0.5511, 0.95], ["O", 0.6147, 0.8914, 0.8026], ["Be", 0.1208, 0.1806, 0.6864], ["B", 0.5343, 0.4257, 0.7459], ["B", 0.5067, 0.7576, 0.6108], ["O", 0.7691, 0.3299, 0.6449], ["O", 0.0581, 0.2631, 0.6755], ["O", 0.0636, 0.0333, 0.6712], ["B", 0.4949, 0.3411, 0.9622], ["Be", 0.6364, 0.8778, 0.6529], ["O", 0.088, 0.1979, 0.8479], ["O", 0.6052, 0.2218, 0.6797], ["O", 0.3812, 0.1591, 0.6945], ["O", 0.1527, 0.1512, 0.8062], ["O", 0.3131, 0.4728, 0.7974], ["B", 0.7822, 0.6721, 0.7438], ["O", 0.3741, 0.1454, 0.8638], ["B", 0.2873, 0.9065, 0.8999], ["B", 0.4392, 0.1903, 0.759], ["O", 0.7972, 0.6269, 0.9649], ["B", 0.5019, 0.5224, 0.6582], ["B", 0.4241, 0.7036, 0.7184], ["B", 0.639, 0.2287, 0.6534], ["B", 0.3429, 0.4158, 0.7759], ["B", 0.4, 0.804, 0.7607], ["O", 0.1541, 0.8799, 0.6804], ["O", 0.1407, 0.375, 0.5965], ["O", 0.0011, 0.2253, 0.7846], ["B", 0.5158, 0.9117, 0.9049], ["O", 0.9443, 0.1289, 0.6373], ["O", 0.9197, 0.1936, 0.9645], ["O", 0.4737, 0.4783, 0.8287], ["O", 0.7771, 0.4996, 0.9257], ["O", 0.3986, 0.2051, 0.9646], ["O", 0.5371, 0.9123, 0.7598], ["O", 0.2686, 0.0745, 0.5955], ["B", 0.8427, 0.4617, 0.654], ["O", 0.8286, 0.8116, 0.8767], ["O", 0.4766, 0.8148, 0.9255], ["O", 0.9744, 0.0261, 0.5988], ["O", 0.2072, 0.572, 0.9236], ["O", 0.9289, 0.4161, 0.9679], ["O", 0.4171, 0.0897, 0.7773], ["O", 0.4275, 0.58, 0.7185], ["B", 0.2632, 0.108, 0.6212], ["B", 0.3431, 0.2176, 0.7143], ["O", 0.3991, 0.3747, 0.5908], ["B", 0.0861, 0.8232, 0.7036], ["O", 0.2422, 0.8693, 0.9256], ["O", 0.9145, 0.6491, 0.5951], ["O", 0.3783, 0.6865, 0.5981], ["B", 0.0138, 0.9183, 0.7423], ["O", 0.3139, 0.2422, 0.631], ["O", 0.5548, 0.3171, 0.7564], ["B", 0.3964, 0.3667, 0.6178], ["B", 0.4181, 0.0802, 0.8044], ["Be", 0.9298, 0.002, 0.6546], ["O", 0.2278, 0.7145, 0.8255], ["O", 0.8496, 0.0523, 0.815], ["O", 0.4736, 0.4516, 0.9646], ["B", 0.1196, 0.2196, 0.7876], ["O", 0.2238, 0.2898, 0.7674], ["O", 0.7614, 0.083, 0.7739], ["O", 0.4971, 0.8, 0.7001], ["O", 0.6375, 0.9857, 0.6722], ["O", 0.689, 0.6127, 0.8506], ["O", 0.8255, 0.4984, 0.6793], ["O", 0.9683, 0.0033, 0.9636], ["O", 0.4686, 0.472, 0.7647], ["O", 0.9422, 0.2751, 0.8662], ["O", 0.3318, 0.5805, 0.8385], ["O", 0.6238, 0.2801, 0.596], ["O", 0.783, 0.8671, 0.6558], ["B", 0.214, 0.5926, 0.8345], ["B", 0.8037, 0.9018, 0.8632], ["O", 0.6342, 0.8102, 0.5974], ["O", 0.496, 0.944, 0.9644], ["O", 0.8768, 0.0417, 0.872], ["B", 0.1473, 0.9746, 0.6639], ["B", 0.8778, 0.6081, 0.9108], ["B", 0.4311, 0.479, 0.7044], ["B", 0.4452, 0.8209, 0.9512], ["B", 0.1145, 0.7799, 0.9369], ["B", 0.636, 0.9633, 0.7788], ["O", 0.9328, 0.5682, 0.6377], ["O", 0.2051, 0.9261, 0.8814], ["O", 0.1031, 0.7689, 0.9638], ["O", 0.8661, 0.7352, 0.6775], ["B", 0.3075, 0.8172, 0.8076], ["O", 0.5656, 0.3646, 0.8539], ["B", 0.2444, 0.0277, 0.8629], ["B", 0.0623, 0.4105, 0.6107], ["B", 0.4684, 0.2326, 0.8457], ["O", 0.4617, 0.9968, 0.6994]]}, "definitions": "The barrier for holes is the channel's valence edge less the insulator's, and that for electrons is the insulator's conduction edge less the channel's. By our own rule, the glass's valence edge passes over one filled level for every 20 anions, which in oxides usually puts it 0.2 to 0.7 eV under the highest, and with nitrogen can put it further. Its conduction edge passes over up to as many empty levels that are spread over fewer than ten atoms.", "run_times": ["r²SCAN and HSE06 on the channel's crystal (4 atoms): 11 s on 16 vCPUs (Intel Xeon).", "melt, quench and vibrations of the glass with PET-MAD, 6 runs (130 atoms): 5,224 to 5,422 s each on 4 vCPUs (AMD EPYC).", "r²SCAN relaxation of the glass in the DFT code, 6 runs (130 atoms): 311 to 1,021 s each on 16 vCPUs (AMD EPYC, Intel Xeon).", "levels of the glass in the DFT code, once with HSE06 and twice with dielectric-dependent PBE0, 6 runs (130 atoms): 217 to 581 s each on 16 vCPUs (AMD EPYC, Intel Xeon).", "melt and quench of the insulator on the channel with PET-MAD, 10 runs (319 atoms): 1,572 to 3,678 s each on 16 vCPUs (AMD EPYC).", "r²SCAN relaxation of the stack in the DFT code, 10 runs (409 atoms): 523 to 881 s each on 16 vCPUs (AMD EPYC, Intel Xeon)."]}